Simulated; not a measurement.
{"formula": "C13H22O4", "space_group": "P-1", "property": "relaxed structure and formation energy", "method": {"name": "r²SCAN+rVV10", "program": "dft", "known_error": "On molecular and organic crystals with hydrogen in our tests, none with a Hubbard U, it put 14 formation energies 0.1 eV per atom below their measured enthalpies, and made volumes 5% too small, on average. Its competing phases and elements may have used any of our builds. Put on one zero, their energies agreed within 0.13 meV per atom in nine of ten, but about one magnetic run in fifty ended in another state."}, "notes": ["The hull is built from a list of measured and predicted phases of these elements, in the same method. Most of those were relaxed by a learned potential and then loosely by DFT, which in a few left the potential's cell as it was.", "The formation energy leaves out zero-point energy, which matters with so much hydrogen.", "The cohesive energy is relative to free atoms, and not to free molecules.", "An organic compound can lie far above the hull and still keep, since its bonds change only over high barriers.", "The groups are judged by their atoms' distances, and leave out bonds to metals.", "A label such as C1 counts that element's sites, in the structure's order.", "The formation energy is relative to graphite, H₂ molecules and O₂ molecules.", "Our list of phases has no other structure of this formula, so none was compared.", "In a crystal of molecules, the gap in r²SCAN+rVV10 was typically 35 to 45% narrower than by G₀W₀ in our tests."], "structure": {"cell": {"a": 5.324, "b": 9.75, "c": 12.297, "alpha": 92.03, "beta": 94.9, "gamma": 103.15}, "sites": [["C", "2i", 0.0553, 0.1304, 0.2651], ["C", "2i", 0.0604, 0.9795, 0.2928], ["C", "2i", 0.1034, 0.7414, 0.2145], ["C", "2i", 0.103, 0.8942, 0.1919], ["C", "2i", 0.1222, 0.6499, 0.1122], ["C", "2i", 0.1374, 0.3442, 0.7364], ["C", "2i", 0.2053, 0.4865, 0.8017], ["C", "2i", 0.2184, 0.66, 0.3863], ["C", "2i", 0.2796, 0.5152, 0.3839], ["C", "2i", 0.3035, 0.2029, 0.2175], ["C", "2i", 0.3362, 0.7454, 0.4909], ["C", "2i", 0.354, 0.1179, 0.1188], ["C", "2i", 0.3549, 0.9667, 0.1458], ["H", "2i", 0.0159, 0.3762, 0.0393], ["H", "2i", 0.0272, 0.1905, 0.3382], ["H", "2i", 0.059, 0.1094, 0.8705], ["H", "2i", 0.1103, 0.8711, 0.7949], ["H", "2i", 0.1191, 0.0714, 0.6733], ["H", "2i", 0.2197, 0.9823, 0.3561], ["H", "2i", 0.198, 0.4566, 0.4516], ["H", "2i", 0.2019, 0.4567, 0.3069], ["H", "2i", 0.2032, 0.1174, 0.0522], ["H", "2i", 0.2393, 0.5758, 0.7498], ["H", "2i", 0.2668, 0.6871, 0.5607], ["H", "2i", 0.3007, 0.2941, 0.74], ["H", "2i", 0.2825, 0.8468, 0.4934], ["H", "2i", 0.293, 0.3089, 0.1947], ["H", "2i", 0.3224, 0.6535, 0.0952], ["H", "2i", 0.3754, 0.4945, 0.8604], ["H", "2i", 0.3835, 0.9071, 0.0727], ["H", "2i", 0.4667, 0.2148, 0.2807], ["H", "2i", 0.4891, 0.5268, 0.3935], ["H", "2i", 0.4532, 0.2379, 0.5038], ["H", "2i", 0.5167, 0.9658, 0.207], ["H", "2i", 0.4613, 0.8307, 0.911], ["O", "2i", 0.0173, 0.5084, 0.1407], ["O", "2i", 0.0255, 0.3139, 0.9761], ["O", "2i", 0.0544, 0.3504, 0.6241], ["O", "2i", 0.3118, 0.7358, 0.2944]], "relaxed_in": "r²SCAN+rVV10", "before_relaxation": {"source": "a measured one from the Crystallography Open Database", "space_group": "P-1", "cell": {"a": 5.454, "b": 9.908, "c": 12.442, "alpha": 93.29, "beta": 94.95, "gamma": 102.94}, "sites": [["C", "2i", 0.0579, 0.1289, 0.2656], ["C", "2i", 0.0632, 0.9811, 0.2926], ["C", "2i", 0.0969, 0.7427, 0.2149], ["C", "2i", 0.099, 0.8931, 0.1929], ["C", "2i", 0.1115, 0.6489, 0.1137], ["C", "2i", 0.1367, 0.3388, 0.7357], ["C", "2i", 0.2089, 0.4794, 0.8011], ["C", "2i", 0.2146, 0.6667, 0.3849], ["C", "2i", 0.2763, 0.5252, 0.3837], ["C", "2i", 0.2972, 0.198, 0.2167], ["C", "2i", 0.3303, 0.756, 0.4873], ["C", "2i", 0.3412, 0.1106, 0.119], ["C", "2i", 0.3424, 0.9624, 0.146], ["H", "2i", 0.0281, 0.3703, 0.0282], ["H", "2i", 0.0419, 0.1844, 0.3323], ["H", "2i", 0.0454, 0.1086, 0.8629], ["H", "2i", 0.0915, 0.8735, 0.7863], ["H", "2i", 0.0973, 0.0623, 0.6788], ["H", "2i", 0.2032, 0.9841, 0.3496], ["H", "2i", 0.2041, 0.4757, 0.4438], ["H", "2i", 0.2046, 0.4718, 0.315], ["H", "2i", 0.2064, 0.1083, 0.0598], ["H", "2i", 0.245, 0.5556, 0.7526], ["H", "2i", 0.2701, 0.7084, 0.5503], ["H", "2i", 0.2783, 0.2898, 0.7425], ["H", "2i", 0.2807, 0.8451, 0.4866], ["H", "2i", 0.2821, 0.2905, 0.1947], ["H", "2i", 0.2912, 0.6585, 0.0981], ["H", "2i", 0.3609, 0.4853, 0.8524], ["H", "2i", 0.3609, 0.9071, 0.0796], ["H", "2i", 0.4443, 0.2117, 0.272], ["H", "2i", 0.4603, 0.5363, 0.3915], ["H", "2i", 0.485, 0.2278, 0.5085], ["H", "2i", 0.4893, 0.9639, 0.199], ["H", "2i", 0.4948, 0.8461, 0.9067], ["O", "2i", 0.0063, 0.5112, 0.1409], ["O", "2i", 0.031, 0.316, 0.9742], ["O", "2i", 0.0523, 0.3447, 0.625], ["O", "2i", 0.3031, 0.7374, 0.2929]]}}, "values": {"formation_energy_eV_per_atom": -0.308, "energy_above_hull_meV_per_atom": 135, "cohesive_energy_eV_per_atom": 4.49, "band_gap_eV": 5.68, "gap_is_direct": false, "least_direct_gap_eV": 5.8, "density_g_per_cm3": 1.3, "volume_Å3_per_atom": 7.93, "magnetic_order": "none", "covalent_groups_of_non_metals_per_formula_unit": {"C13H22O4": 1}, "dimensions_of_bonding": 0, "is_polar": false, "nearest_neighbours_Å": {"H–O": 0.98, "C–H": 1.09, "C–O": 1.39}, "neighbours": {"C1, C2, C10, C12 and C13": "2 H at 1.09 to 1.10 Å (107° apart) and 2 C at 1.52 to 1.53 Å (C–C–C 111°)", "C3": "1 O at 1.43 Å and 3 C (1 at 1.53, 1 at 1.54 and 1 at 1.55 Å)", "C4": "1 H at 1.10 Å and 3 C at 1.53 Å", "C5": "1 H at 1.10 Å, 2 O at 1.39 and 1.43 Å and 1 C at 1.54 Å", "C6": "1 H at 1.09 Å, 1 O at 1.42 Å and 2 C at 1.53 and 1.55 Å", "C7": "2 H at 1.09 and 1.10 Å (109° apart), 1 O at 1.44 Å and 1 C at 1.53 Å (O–C–C 106°)", "C8": "2 O at 1.43 and 1.44 Å and 2 C at 1.51 and 1.52 Å", "C9 and C11": "3 H at 1.09 Å and 1 C at 1.51 to 1.52 Å", "H1": "1 O at 0.98 Å, facing 1 O at 1.76 Å (O–H···O 172°)", "H2, H3, H4, H5, H6, H7, H8, H9, H10, H11, H12, H13, H14, H15, H16, H17, H18, H19, H20, H21 and H22": "1 C at 1.09 to 1.10 Å", "O1, O3 and O4": "2 C at 1.42 to 1.44 Å (106 to 111° apart)", "O2": "1 H at 0.98 Å and 1 C at 1.39 Å"}, "lowest_mixture_of_other_formulas": [{"formula": "CH4", "space_group": "I-43m", "share_of_atoms": 0.449, "formation_energy_eV_per_atom": -0.258, "structure_is_from": "the Materials Project"}, {"formula": "H2O", "space_group": "R-3", "share_of_atoms": 0.308, "formation_energy_eV_per_atom": -1.067, "structure_is_from": "the Materials Project"}, {"formula": "C", "share_of_atoms": 0.244}], "energy_above_that_mixture_meV_per_atom": 135}, "measured": ["Measured at 153 K: a = 5.454 Å, b = 9.908 Å, c = 12.442 Å, α = 93.29°, β = 94.95° and γ = 102.94° (Robinson et al., Acta Crystallographica E, 2009; COD 2224283). The relaxed volume is 5.0% smaller. In the measured cell, the relaxed fractional coordinates put every atom but H within 0.13 Å of its measured place, and every H within 0.26 Å. A measured place of H is often rough, above all where it was found with X-rays, which hardly see H and put it too near the atom that it is bonded to."], "notes_on_the_results": {"notes": ["DFT reaches this structure both by itself and after a learned potential has taken the relaxation's first steps. No distortion of lower symmetry was looked for, except any that an order of spins or orbitals brings, so the crystal may be unstable against one.", "The strongest bonds, judged by their lengths, form separate C₁₃H₂₂O₄ groups, and the shortest contact between those is H–O at 1.76 Å. Between atoms other than H it is O–O at 2.73 Å.", "No moments survive from a start with parallel spins.", "The band gap is indirect, from the zone-boundary point k = (0.5, 0, 0) to Γ. The least direct gap lies at Γ. Here k is in the reciprocal axes of the conventional cell."]}, "run_times": {"relaxation_and_ground_state": ["The learned potential PET-MAD, first guess at the structure, which DFT may not use (78 atoms): 74 s on 4 vCPUs (AMD EPYC).", "r²SCAN+rVV10 single point, 2 runs (78 atoms, 16 k-points, spin-polarised): 13 to 15 s each on 16 vCPUs (AMD EPYC).", "r²SCAN+rVV10 relaxation, 3 runs (78 atoms): from 17 s (12 k-points, 9 steps) to 77 s (16 k-points, 13 steps) on 16 vCPUs, summing to 1.9 min.", "r²SCAN+rVV10 single point with band energies, 2 runs (78 atoms, 16 k-points): 22 s (bands at 74 k-points) and 29 s (bands at 29 k-points) on 16 vCPUs.", "Together these used 56 vCPU-minutes."]}}